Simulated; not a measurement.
{"film": "amorphous Ga–Zn oxide (Ga:Zn = 5:1)", "defect": "one added H", "method": "Plane-wave PAW DFT in VASP 6.6.1, with the potentials In_d, Ga_d_GW, Zn, O and H, at 450 eV, in a periodic amorphous cell of about 72 metal atoms, made self-consistent at the one k-point (¼, ¼, ¼). Each run begins with a rough one in PBEsol, which in a charged cell gives a BRMIX warning, as it starts from neutral atoms. Every run is a single point at a structure that r²SCAN relaxed in our DFT code, in a cell that a learned potential had quenched. A defect's structure is a minimum from a search about one site. It needn't be the lowest there, nor its charge the stable one. The cell has one defect for about 100 O, and a uniform background cancels any charge. Its O are matched to the perfect film's by the least movement, which also names any vacant site, and a distance from the defect is from the nearest of that site and its H. r²SCAN and LAK are meta-GGAs, and HSE06 is a screened hybrid. A shift is a core electron's binding energy, as XPS sees it, less its element's mean in the perfect cell. An initial-state shift has no hole, and is that of the depth of r²SCAN's 1s level, for the metals too. A shift with the hole comes from the cost in total energy of taking an electron from one atom's O 1s, In 3d, Ga 2p or Zn 2p shell and out of the cell, while the valence electrons relax, without spin, and the atoms and the other core electrons are held. That cost less the 1s level's depth is set against its mean over eight O, or two atoms of that metal, drawn at random from the perfect cell, and the difference is added to the initial-state shift. A defect's cell is aligned with the perfect one on the levels of the half of the atoms that lie furthest from the defect. The atoms described are any hydroxyl's O, the nearest metal to any H on metal and, where electrons are trapped, the nearby metal or pair of metals whose spheres gain most s electrons in r²SCAN. Beside an H, those must also match the metals that hold the electrons in our DFT code. If that leaves no O or no metal, the most changed one is added, which is that within 4 Å whose 1s level the defect moves most, up or down. In, Ga and Zn count as bonded to O within 2.65, 2.35 and 2.5 Å, and to H within 2.45, 2.2 and 2.25, and H to O within 1.3.", "film's_making": "The film is modelled by 8 cubic, periodic and stoichiometric cells of 174 atoms, with no surface and no hydrogen of their own. A learned potential cooled each from a melt, at 10 K/ps from 1,900 to 700 K, at no pressure. r²SCAN relaxed the cells to zero pressure, though a cube keeps a shear stress of about 1 GPa, and aged them: it put a vacancy (neutral, and +2) or a proton at each O, or a hydride beside each metal atom, relaxed, undid that and relaxed again, and kept any form that was over 0.04 eV lower with no O–O or metal–metal bond. A wider search can still find lower ones. A sputtered or ALD film isn't made so, and its structure may differ.", "known_errors": "An initial-state shift can have the wrong sign beside a defect: in our first 450 or so defects, r²SCAN's hole added 0.4 to 1.0 eV at a hydroxyl, and took 0.3 to 1.0 eV from a metal with trapped electrons, 0.2 ± 0.1 from a hydride's metal and 0.1 ± 0.2 from an O beside a vacancy. Beside a charged defect that was alone, with no free carriers, the shifts would be roughly 0.2 eV higher for each positive charge and lower for each negative one, which can be 100% of them, and that isn't added. The few drawn atoms leave the zero of the shifts with a hole unsure by about 0.04 eV, or 8% of a shift of 0.5 eV. In five defects' cells, a cutoff of 600 eV or four k-points moved r²SCAN's shifts by at most 0.01 eV, or 2% of their mean size. Between gases, such shifts were within about 5% of those of PySCF with all electrons, though each metal had only two or three gases. No larger cell was tried, and no second code has repeated a film.", "lab_check": "Against hydroxyls' measured O 1s shifts in eight crystalline hydroxides and oxyhydroxides, r²SCAN's were 14% (0.16 eV) off on average, mostly too small, which passes our bar of 25%. LAK's and HSE06's were 12% off. In amorphous InGaZnO₄, ZnGa₂O₄ and ZnAl₂O₄, seven separations of O 1s from a metal's line, less the same in that metal's own oxide, were 92% (0.23 eV) off in r²SCAN, which misses that bar, though the sources themselves scatter by 0.1 to 0.3 eV. The shifts of metal–metal bonds in GaSe and InSe had the right sign and were 33% too small, but are too few for a test. No shift at a vacancy or a hydride was checked.", "series": "XPS shifts: added H atoms in amorphous Ga–Zn oxide (Ga:Zn = 5:1)", "cell": {"name": "cell 3, site 145", "atoms_with_no_defect": "Ga60 Zn12 O102", "side_Å": 12.83, "film's_density_g/cm³": 5.2}, "charge": "+1", "hydrogen_is": "a hydroxyl", "atoms_within_4_Å_of_the_defect_or_described_below,_by_their_numbers_in_this_cell,_xyz_in_Å": "H 174: 0.00 0.00 0.00; O 94: 0.46 -0.78 -0.35; O 164: -1.93 0.58 0.52; Ga 59: 1.93 -1.27 0.63; Zn 62: -2.25 -0.56 -1.10; O 122: 0.44 0.88 -2.40; Ga 35: 0.45 -1.00 -2.39; O 145: 2.00 -0.08 1.99; O 135: -0.15 2.90 0.35; Zn 71: 0.36 2.62 -1.52; O 167: -1.22 -1.80 -2.23; Ga 48: -1.87 2.37 0.83; Zn 63: -2.39 -0.41 2.14; O 95: 2.77 2.10 0.42; O 165: -0.63 -0.33 3.48; Ga 3: 1.00 0.48 3.44; O 153: 1.80 -3.09 0.49; O 152: 1.98 -2.12 -2.33; Ga 36: 1.56 3.14 1.43; O 121: 0.82 2.26 2.99; O 87: -3.34 -1.88 -0.19; O 114: 3.73 -0.88 0.27; O 89: -3.13 0.74 -2.36; Ga 10: 3.67 0.72 1.42", "about_this_form": ["The film doesn't go back once this defect is undone, so its changes include a lasting rearrangement."], "atoms": [{"line": "O 1s of atom 94", "is": "a hydroxyl's O", "neighbours_(and_how_many_O_each_metal_has)": "Ga at 1.83 Å (4 O), Ga at 2.06 Å (5 O); H at 0.973 Å", "from_the_defect_Å": 0.97, "in_the_perfect_film": "Ga at 1.80 Å (4 O), Ga at 1.86 Å (4 O), Zn at 1.99 Å (4 O)", "moved_from_there_Å": 1.0, "initial-state_shift_in_r²SCAN_eV": 0.7, "of_which_the_change_from_the_perfect_film_eV": 0.66, "shift_with_the_hole_eV": {"r²SCAN": 1.44, "LAK": 1.56, "HSE06": 1.46}}, {"line": "Ga 2p of atom 48", "is": "the most changed metal within 4 Å", "neighbours": "O at 1.82, 1.86, 1.88 and 1.92 Å; nearest metal Zn at 2.94 Å", "from_the_defect_Å": 3.13, "in_the_perfect_film": "O at 1.83, 1.84, 1.90 and 1.90 Å; nearest metal Zn at 3.16 Å", "moved_from_there_Å": 0.13, "initial-state_shift_in_r²SCAN_eV": 0.27, "of_which_the_change_from_the_perfect_film_eV": 0.26, "shift_with_the_hole_eV": {"r²SCAN": 0.27, "LAK": 0.25, "HSE06": 0.28}}], "other_atoms_within_4_Å": {"columns": "the atom (and its neighbours), its distance from the defect in Å, its initial-state shift in r²SCAN, and the change in that from the perfect film, in eV", "rows": ["O 164 (GaZn2) 2.08 -0.06 0.39", "Ga 59 (4 O) 2.39 0.44 0.21", "Zn 62 (4 O) 2.56 0.16 0.17", "O 122 (Ga2Zn) 2.60 -0.33 0.31", "Ga 35 (5 O, was 4 O) 2.63 -0.14 -0.21", "O 145 (Ga3) 2.83 0.19 0.13", "O 135 (Ga2Zn2) 2.92 0.40 0.28", "Zn 71 (4 O) 3.05 0.04 0.14", "O 167 (Ga2Zn) 3.11 -0.18 -0.15", "Zn 63 (5 O) 3.23 -0.02 0.10", "O 95 (Ga3) 3.50 0.43 0.16", "O 165 (Ga2Zn2) 3.56 0.00 0.07", "Ga 3 (4 O) 3.61 0.00 0.02", "O 153 (Ga3) 3.62 0.80 -0.15", "O 152 (Ga2Zn) 3.73 0.48 0.16", "Ga 36 (5 O) 3.79 0.05 0.24", "O 121 (Ga3) 3.83 0.13 0.12", "O 87 (Ga2Zn) 3.84 -0.23 0.04", "O 114 (Ga3) 3.85 0.51 0.16", "O 89 (Ga2Zn) 3.99 0.34 0.43", "Ga 10 (5 O) 4.00 0.41 0.07"]}, "initial-state_shifts_in_r²SCAN_of_the_cell's_101_O_other_than_a_hydroxyl's": {"mean_change_from_the_perfect_film_of_the_13_within_4_Å_eV": 0.15, "greatest_eV": {"here": 1.08, "at_the_same_sites_in_the_perfect_film": 0.97}, "number_over_+0.8_eV": {"here": 4, "at_the_same_sites_in_the_perfect_film": 2}}, "rough_addition_to_the_shifts_beside_the_defect_if_it_were_alone,_with_no_background_or_free_carriers,_as_a_point_charge_in_the_film's_calculated_static_permittivity_eV": 0.24, "mean_seconds_for_one_hole_on_16_vCPUs,_with_the_last_two_starting_from_r²SCAN's_orbitals": {"the start in PBEsol": 242, "r²SCAN": 266, "LAK": 310, "HSE06": 2702}, "run_times": ["r²SCAN ground state, with core levels and field gradients, in VASP, 2 runs (174 to 175 atoms): 633 to 769 s each on 16 vCPUs (AMD EPYC, Intel Xeon).", "single points with a core hole in r²SCAN, then LAK, then HSE06, in VASP, 2 runs (175 atoms): 2,819 to 4,223 s each on 16 vCPUs (AMD EPYC, Intel Xeon).", "LAK ground state, with core levels and field gradients, in VASP (175 atoms): 563 s on 16 vCPUs (AMD EPYC).", "HSE06 ground state, with core levels and field gradients, in VASP (175 atoms): 4,325 s on 16 vCPUs (AMD EPYC)."]}